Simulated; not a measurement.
{"series": "Ni in place of Ga at the dislocations of GaN", "what_changes": "the dislocation", "about": "These values are gathered from the members' own records, and the series may have further members that aren't given here. A pair of members is compared in the methods that have both. The methods disagree on it if two put it in opposite orders, each by more than any stated margin, and it's otherwise too close to tell if one is within that margin. Signs are counted likewise. A percentage is null where the mean size is within the margin. Agreement between methods doesn't show that they're right.", "quantities": [{"quantity": "the binding energy at the best place found, with the Fermi level at mid-gap unless a note says otherwise, in eV (positive for attraction)", "methods_and_checks": ["Plane-wave PAW DFT, on periodic arrays of dislocations 1 to 4 nm apart. r²SCAN relaxed the structures, and the other methods are single points. This kind of calculation missed its small check against measurements. In Si, r²SCAN binds neutral O 44% and neutral B 90% more strongly than measured, and neutral Au 53% more weakly, though measurements average over sites. A weaker check of sites, mostly against images of nitride alloys, passed with 9 of 10: in eight cases in GaN, AlN and diamond (four from one experiment) r²SCAN puts the solute on the observed side of the core, as its size alone would, and in GaN it picks the dislocation that gathers more Al, but not the one that gathers more Mg. Binding energies in other hosts, and the charge levels, are unchecked."], "members": [{"member": "perfect basal screw dislocation (shuffle set)", "note": "Its charge is −1 at the core and 0 in the perfect crystal.", "r²SCAN": 0.6, "HSE06": 0.84, "dielectric-dependent r²SCAN hybrid": 0.93}, {"member": "threading edge (a-type) dislocation (5/7 ring)", "note": "Its charge is +1 at the core and 0 in the perfect crystal. Its Fermi level is 51% of the way up the gap.", "r²SCAN": 1.92, "HSE06": 2.08, "dielectric-dependent r²SCAN hybrid": 1.85}, {"member": "threading edge (a-type) dislocation (8 ring)", "note": "Its charge is −1 at the core and 0 in the perfect crystal. Its record lists doubts.", "r²SCAN": 0.94, "HSE06": 1.0, "dielectric-dependent r²SCAN hybrid": 0.98}, {"member": "threading screw (c-type) dislocation", "r²SCAN": 2.51, "HSE06": 2.45, "dielectric-dependent r²SCAN hybrid": 2.28}, {"member": "threading mixed (a+c) dislocation", "note": "Its record lists doubts.", "r²SCAN": 1.51, "HSE06": 1.39, "dielectric-dependent r²SCAN hybrid": 1.32}], "agreement": {"margin": 0.03, "all methods": {"on_each_member's_sign": {"agree": 5, "disagree": 0}, "on_each_pair's_order": {"agree": 10, "disagree": 0}}, "HSE06 against r²SCAN": {"on_each_member's_sign": {"agree": 5, "disagree": 0}, "on_each_pair's_order": {"agree": 10, "disagree": 0}, "mean_difference": 0.056, "mean_absolute_difference_as_percent_of_the_mean_size": 8.6, "mean_absolute_difference_in_changes_between_members_as_percent_of_their_mean_size": 19.6}, "dielectric-dependent r²SCAN hybrid against r²SCAN": {"on_each_member's_sign": {"agree": 5, "disagree": 0}, "on_each_pair's_order": {"agree": 10, "disagree": 0}, "mean_difference": -0.024, "mean_absolute_difference_as_percent_of_the_mean_size": 11.5, "mean_absolute_difference_in_changes_between_members_as_percent_of_their_mean_size": 28.1}}}]}